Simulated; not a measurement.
{"formula": "LiGa(SeO3)2", "space_group": "I-42d", "property": "lattice thermal conductivity", "of": {"temperature_K": 300}, "method": {"name": "the phonons' Boltzmann equation with three-phonon, four-phonon and isotope scattering, and wave-like tunnelling between branches, on forces from r²SCAN", "program": "The DFT code, phono3py 4.13 and FourPhonon 1.3, with our own scripts for the force constants", "known_error": "In our test of r²SCAN near 300 K on 44 crystals that are bonded in three dimensions, it lay typically 13% above single crystals' measured values and 50% above polycrystals', and one in ten was off by a factor of 2."}, "notes": ["The conductivity is a mean over directions, for the perfect lattice as it is at 0 K, whether or not that survives to this temperature.", "The force constants were fitted to the forces in 36 randomly displaced supercells, with Born charges found by perturbation theory with r²SCAN.", "The strongest bonds set the cubic forces' share, which says little of a loosely held atom.", "The carriers' medians are weighted by the heat that each mode carries, and that of the free path needn't be the product of the other two. These medians follow whichever modes still carry the heat, so more scattering can raise them.", "Branches are counted from the lowest at each wavevector.", "The phonons' mesh has 90 wavevectors, and a listed mode's share of the heat is that of all its equivalent wavevectors together. The modes nearest Γ also stand for the longer waves that the mesh misses, so their shares, and those of the lowest frequencies, depend on the mesh. The four-phonon rates are sampled at random, so the lifetime and share of a mode that is scattered mostly that way can be far off.", "Tunnelling between branches is in the conductivity, and is left out of the shares of the heat and of the medians.", "An element's sites are numbered in the order in which the structure lists them.", "Wavevectors q are in the reciprocal axes of the conventional cell.", "The remaining notes are on the crystal's structure and ground state.", "The gap in r²SCAN is typically 20 to 30% too narrow, by our tests."], "values": {"conductivity_W_per_m_K": 3.3, "conductivity_by_axis_W_per_m_K": {"a": 2.9, "b": 2.9, "c": 4.0}, "isotopically_pure_conductivity_W_per_m_K": 3.3, "conductivity_in_100_nm_grains_W_per_m_K": 2.4, "conductivity_by_axis_within_one_100_nm_grain_W_per_m_K": {"a": 2.1, "b": 2.1, "c": 3.0}, "frequency_below_which_heat_is_carried_in_100_nm_grains_cm-1": {"50%": 57, "90%": 122}, "percent_of_heat_by_the_lowest_three_branches_in_100_nm_grains": 53, "lattice_thermal_diffusivity_mm2_per_s": 1.5, "isochoric_heat_capacity_MJ_per_m3_K": 2.22, "heat_carriers": {"median_free_path_nm": 32, "median_speed_km_per_s": 2.4, "median_lifetime_ps": 11, "percent_of_heat_capacity_that_carries_half_the_heat": 0.77}, "frequency_below_which_heat_is_carried_cm-1": {"50%": 52, "90%": 106}, "percent_of_heat_by_frequency_cm-1": {"0 to 20": 11, "20 to 40": 28, "40 to 60": 29, "60 to 80": 16, "80 to 100": 5, "100 to 120": 3, "120 to 140": 2, "140 to 160": 1, "over 160": 5}, "percent_of_heat_by_branch": {"1": 27, "2": 27, "3": 7, "4": 12, "5": 9, "6": 3, "7 to 120": 16}, "modes_that_carry_the_most_heat": [{"branch": 2, "at": "q = (1/3, 0, 1/5)", "equivalent_wavevectors": 8, "frequency_cm-1": 38, "speed_km_per_s": 3.2, "lifetime_ps": 21, "percent_of_heat": 8.4}, {"branch": 1, "at": "q = (1/3, 0, 0)", "equivalent_wavevectors": 4, "frequency_cm-1": 19, "speed_km_per_s": 1.8, "lifetime_ps": 83, "percent_of_heat": 6.9}, {"branch": 1, "at": "q = (1/3, 0, 1/5)", "equivalent_wavevectors": 8, "frequency_cm-1": 25, "speed_km_per_s": 2.2, "lifetime_ps": 32, "percent_of_heat": 6.1}, {"branch": 4, "at": "q = (1/3, 0, 0)", "equivalent_wavevectors": 4, "frequency_cm-1": 56, "speed_km_per_s": 4.7, "lifetime_ps": 10, "percent_of_heat": 6.0}, {"branch": 1, "at": "q = (1/3, 1/3, 1/5)", "equivalent_wavevectors": 8, "frequency_cm-1": 45, "speed_km_per_s": 2.8, "lifetime_ps": 14, "percent_of_heat": 3.7}, {"branch": 3, "at": "q = (0, 0, 1/5)", "equivalent_wavevectors": 2, "frequency_cm-1": 31, "speed_km_per_s": 4.2, "lifetime_ps": 31, "percent_of_heat": 3.7}, {"branch": 5, "at": "q = (1/3, 1/3, 0)", "equivalent_wavevectors": 4, "frequency_cm-1": 67, "speed_km_per_s": 4.0, "lifetime_ps": 11, "percent_of_heat": 3.4}, {"branch": 2, "at": "q = (1/3, 0, 0)", "equivalent_wavevectors": 4, "frequency_cm-1": 26, "speed_km_per_s": 2.3, "lifetime_ps": 23, "percent_of_heat": 3.3}], "heat_capacity_weighted_anharmonic_linewidth_percent_of_frequency": 2.2, "cubic_forces_at_classical_thermal_displacements_percent_of_harmonic": 16, "four_phonon_percent_of_heat_carrying_phonons_scattering": 15, "tunnelling_percent_of_conductivity": 14}, "structure": {"cell": {"a": 10.565, "c": 9.878}, "sites": [["Li", "8d", 0.0645, 0.25, 0.125], ["Ga", "8d", 0.788, 0.25, 0.125], ["Se", "16e", 0.0536, 0.7254, 0.841], ["O", "16e", 0.0726, 0.7061, 0.253], ["O", "16e", 0.0825, 0.2046, 0.7906], ["O", "16e", 0.1596, 0.6827, 0.4978]], "relaxed_in": "r²SCAN", "starting_structure": "a measured one from the Crystallography Open Database"}, "ground_state": {"method": "r²SCAN", "program": "dft", "energy_above_hull_meV_per_atom": 0, "magnetic_order": "none"}, "notes_on_the_results": {"notes": ["The conductivity would be 17% higher without four-phonon scattering, and 1% higher in the relaxation-time approximation.", "Our own correction for the longest sound waves, which phono3py's mesh samples poorly, gives 17% of the conductivity.", "The grains' walls are taken to scatter every phonon. The conductivity in grains includes 0.46 W/(m K) of tunnelling, which was calculated again with the walls' scattering added to the modes' widths. The values by axis within one grain include tunnelling.", "Tunnelling isn't calculated again for the mean values without four-phonon scattering and with one isotope of each element, but is held at 0.46 W/(m K).", "By the fitted force constants, the lowest optical mode at Γ is 47 cm⁻¹, moving the atoms mostly perpendicular to c, with 59% of its kinetic energy on Se and 38% on O (21% on O2 and 11% on O1); and the lowest mode of the waves that double the cell, at the zone-boundary point q = (0, 0, 1), is 45 cm⁻¹, moving the atoms mostly perpendicular to c, with 38% of its kinetic energy on Se, 30% on Ga and 30% on O (12% on O3). A mode can be low because its atoms are heavy, so these shares needn't show which atom is held most loosely.", "A separate calculation of its harmonic spectrum, by frozen waves, found no imaginary mode at its own wavevectors."]}, "run_times": {"this_property": ["Drawing of randomly displaced supercells: 4 s on 4 vCPUs (AMD EPYC).", "r²SCAN single point, 40 runs: from 9 s (120 atoms, 2 k-points) to 1.8 min (200 atoms, 4 k-points) on 16 vCPUs, summing to 19 min.", "r²SCAN DFPT permittivity and Born charges with their ground state (40 atoms, 3×3×3 k-mesh, further k-points of its own for the field's response): 28 s on 16 vCPUs (AMD EPYC).", "phono3py and FourPhonon, phonon Boltzmann transport with three-phonon scattering and randomly sampled four-phonon processes, after a fit of force constants to given forces (40 atoms, 90 three-phonon q-points): 4.7 min on 16 vCPUs (AMD EPYC).", "Together these used 6.4 vCPU-hours."]}}